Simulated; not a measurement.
{"formula": "Ca3InN3", "space_group": "Cmcm", "property": "surface energy and band edges", "of": {"face": "(0 1 0)", "termination": "Ca, with Ca2N3 at 0.20 Å beneath it as cut"}, "method": {"name": "r²SCAN on a slab, with HSE06 for the band edges that are marked so", "program": "dft", "known_error": "In our tests on ten faces, ionisation energies were on average 0.4 eV off in HSE06 and 0.8 in r²SCAN, and up to 1.1 and 1.7 too low (MgO), and seven faces' affinities 0.3 and 0.4 eV off on average, and up to 0.9 and 1.2; the surface energy is untested."}, "notes": ["The cut breaks 13.1 Ca–N (2.31 to 2.55 Å) bonds per nm², for the two new faces together.", "The slab is bare and stoichiometric. A learned potential (PET-OMat) chose its cut and starting positions, from which r²SCAN relaxed it, with its middle held. A reconstruction may have been missed."], "caution": "The crystal's structure or ground state is in some doubt; see the notes after the results.", "structure": {"cell": {"a": 9.132, "b": 10.407, "c": 5.031}, "sites": [["Ca", "4c", 0, 0.1026, 0.25], ["Ca", "8g", 0.2464, 0.3791, 0.25], ["In", "4c", 0, 0.6707, 0.25], ["N", "4c", 0, 0.881, 0.25], ["N", "8g", 0.2227, 0.6233, 0.25]], "relaxed_in": "r²SCAN", "starting_structure": "a calculated one from the Open Quantum Materials Database", "slab": {"atoms": 42, "thickness_A": 15.6, "surface_cell": {"a": 5.03, "b": 9.13, "gamma": 90.0}}}, "values": {"surface_energy_J_per_m2": 0.71, "ionisation_energy_eV": 3.3, "electron_affinity_eV": 2.88, "ionisation_energy_hse06_eV": 3.69, "electron_affinity_hse06_eV": 2.74, "gap_at_face_eV": 0.42, "tensile_surface_stress_averaged_over_directions_N_per_m": 1.7, "outer_atoms_move_out_from_slab_middle_A": {"Ca": 0.24}}, "ground_state": {"method": "r²SCAN", "program": "dft", "energy_above_hull_meV_per_atom": 57, "magnetic_order": "none"}, "notes_on_the_results": {"notes": ["Another cut of this face gives 0.73 J/m².", "The remaining notes are on the crystal's structure and ground state.", "In r²SCAN, a gap as narrow as this crystal's is often half the real one, or less."]}, "run_times": {"this_property": ["The learned potential PET-OMat, first guess at the structure, which DFT may not use (14 atoms): 13 s on 4 vCPUs (AMD EPYC).", "The learned potential PET-OMat, screening and relaxations of candidate slabs, 3 runs (at most 128 atoms): from 46 s (1 face) to 5.6 min (12 faces) on 16 vCPUs (AMD EPYC), summing to 7.5 min.", "r²SCAN relaxation in a fixed cell, 8 runs (cell with vacuum): from 12 s (28 atoms, 15 k-points, 5 steps) to 66 s (70 atoms, 12 k-points, 4 steps) on 16 vCPUs, summing to 3.7 min.", "r²SCAN single point, 7 runs: from 11 s (14 atoms, 175 k-points) to 70 s (28 atoms, 24 k-points, cell with vacuum) on 4 vCPUs, summing to 4.3 min.", "r²SCAN single point, 8 runs (cell with vacuum): from 11 s (42 atoms, 9 k-points) to 54 s (70 atoms, 20 k-points) on 16 vCPUs, summing to 3.5 min.", "r²SCAN single point with band energies, 4 runs (cell with vacuum): from 38 s (42 atoms, 24 k-points, bands at 18 k-points) to 1.8 min (70 atoms, 20 k-points, bands at 20 k-points) on 16 vCPUs, summing to 3.8 min.", "r²SCAN single point with band energies, 2 runs (14 atoms, bands at 1 k-point): 15 s (64 k-points) and 17 s (90 k-points) on 4 vCPUs (Intel Xeon).", "HSE06 single point (14 atoms, 64 k-points): 18 s on 16 vCPUs (AMD EPYC).", "HSE06 single point, 4 runs (cell with vacuum): from 34 s (28 atoms, 8 k-points) to 59 s (42 atoms, 9 k-points) on 16 vCPUs (AMD EPYC), summing to 3.5 min.", "Together these used 6.3 vCPU-hours.", "These runs were for 4 cuts of its faces together."]}}